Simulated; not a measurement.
{"material": "Zn0.67Mg0.33O with La on 12.5% of the cation sites and compensating vacancies on 6.25% of the cation sites, stress-free", "series": ["Zn0.67Mg0.33O with 6 X on cation sites and 3 cation vacancies, in a cell of 48 formula units, stress-free: the element X changes", "Zn0.67Mg0.33O with 2n La on cation sites and n cation vacancies, in a cell of 48 formula units, stress-free: the number n changes"], "method": "Plane-wave PAW DFT in our DFT code, with static nuclei, in a neutral periodic cell of 48 formula units, Zn23Mg16La6O48. Structures were searched with the learned potential PET-MAD, which also proposed the steps, and relaxed on r²SCAN+rVV10's forces at the k-point (¼, ¼, ¼). Values in r²SCAN, PBEsol and LDA are each relaxed again in that functional, on its own lattice, and HSE06's are single points on the r²SCAN+rVV10 structures. Energies, gaps and charges are taken on four k-points that include Γ, after a search for lower electronic states, which also tries spin in the main method, and in the others if the gap is narrow. A gap is between the last filled and the first empty level there, a defect's included. The smooth cutoff is centred at 570 eV, or 510 eV in HSE06. The cell's size and c/a are free, and it keeps its hexagonal or cubic shape. The cations are in one fixed quasi-random arrangement. Coordinations are Hoppe's effective ones, with their weighted bond lengths. PET-MAD tried each compensating vacancy or guest anion on each site in turn, separately in each stress-free phase. The layered structure is the wurtzite's own cell, relaxed with each column's mean buckling held at zero, so it needn't be a minimum. Rock salt and zinc blende have a quasi-random arrangement of their own. Two cells' levels are lined up by the mean electrostatic potential at their O atoms. There is no vibrational, surface or interface energy.", "known_errors": ["The checks against measurements give mean differences, for r²SCAN+rVV10 unless another method is named. Our marks were set beforehand. A value's is in brackets, and changes between compositions or stresses have to be within 50% of their size, with 80% going the right way.", "The lattice constant a, against AlScN and GaScN films: 0.8% off on 13 values (mark 1%); the changes are 31% off; 9 of 9 go the right way. This met our marks.", "The ratio c/a, against AlScN, AlBN, GaScN and ZnMgO films: 0.9% off on 20 values (mark 1.5%); the changes are 33% off; 12 of 12 go the right way. This met our marks.", "The HSE06 gap, against AlScN, AlBN, AlYN and ZnMgO films: 12% off on 13 values (mark 10%); the changes are 39% off; 7 of 8 go the right way. This missed our marks.", "The dopant's share past which rock salt is lower than wurtzite, against where it first appears in films: 33% off on 4 values (mark 25%). This missed our marks. It's 49% against 35 to 40% in AlScN, 37% against 58% in ZnMgO, and 19% against 30% in AlCrN.", "Other dopants weren't checked, nor the effects of vacancies or strain.", "VASP's r²SCAN+rVV10 differs by 1% on 7 energies (of 339 meV per formula unit on average).", "In undoped crystals, on 33 energies (of 350 meV per formula unit on average), the differences from the RPA are 3% for r²SCAN+rVV10, 5% for r²SCAN, 9% for PBEsol, 6% for LDA and 4% for HSE06.", "A doped cell's stress-free phases are searched twice, the second time harder. So a lower form may remain.", "Another quasi-random arrangement of the dopants changed 36 energies between phases by 5% on average, and 27 meV per formula unit at most."], "doubts": ["Some of these results are doubtful; see the notes after them."], "energy_over_the_wurtzite_phase_meV_per_formula_unit": {"layered hexagonal (held flat)": {"r²SCAN+rVV10": 79.9, "r²SCAN": 86.2, "PBEsol": 79.0, "LDA": 80.6, "HSE06": 92.3, "methods_agree_on_the_sign": "yes"}, "rock salt": {"r²SCAN+rVV10": 28.7, "PBEsol": 52.1, "LDA": 38.5, "HSE06": 93.8, "methods_agree_on_the_sign": "yes among these, but there is no value in r²SCAN"}, "zinc blende": {"r²SCAN+rVV10": 19.5, "r²SCAN": 19.7, "PBEsol": 21.7, "LDA": 20.5, "HSE06": 21.9, "methods_agree_on_the_sign": "yes"}}, "lowest_of_these": {"r²SCAN+rVV10": "wurtzite", "r²SCAN": "wurtzite", "PBEsol": "wurtzite", "LDA": "wurtzite", "HSE06": "wurtzite"}, "changes": {"from": "ZnO with Mg on 33.3% of the cation sites, stress-free", "the layered hexagonal (held flat) phase's energy over the wurtzite phase's, in meV per formula unit": {"r²SCAN+rVV10": 37.7, "r²SCAN": 32.5, "PBEsol": 23.7, "LDA": 30.7, "HSE06": 24.9, "methods_agree_on_the_sign": "yes"}, "the rock salt phase's energy over the wurtzite phase's, in meV per formula unit": {"r²SCAN+rVV10": 13.2, "PBEsol": -20.8, "LDA": -12.3, "HSE06": -22.8, "methods_agree_on_the_sign": "no among these, but there is no value in r²SCAN"}, "the zinc blende phase's energy over the wurtzite phase's, in meV per formula unit": {"r²SCAN+rVV10": -8.9, "r²SCAN": -9.1, "PBEsol": -2.9, "LDA": -3.3, "HSE06": -11.7, "methods_agree_on_the_sign": "yes"}, "the wurtzite phase's gap, in eV": {"r²SCAN+rVV10": 0.1, "r²SCAN": 0.09, "PBEsol": 0.11, "LDA": 0.1, "HSE06": -0.1, "methods_agree_on_the_sign": "no"}, "the wurtzite phase's last filled and first empty levels, in eV": {"HSE06": [0.17, 0.07]}}, "phases": {"wurtzite": {"search": "PET-MAD relaxed 261 starts, of which 192 kept this phase, and r²SCAN+rVV10 refined 5.", "r²SCAN+rVV10": {"a_A": 3.324, "c_A": 5.135, "c_over_a": 1.545, "mean_u": 0.4105, "least_and_most_buckling_of_a_column_A": [-0.05, 0.64], "volume_per_cation_site_A3": 24.57, "by_element": {"Zn": {"coordination": 4.0, "bond_A": 1.974, "bader_charge_e": 1.26}, "Mg": {"coordination": 4.2, "bond_A": 1.992, "bader_charge_e": 1.74}, "La": {"coordination": 4.6, "bond_A": 2.35, "bader_charge_e": 2.07}, "O": {"coordination": 3.6, "bond_A": 2.001, "bader_charge_e": -1.44}}}, "r²SCAN": {"a_A": 3.336, "c_A": 5.156}, "PBEsol": {"a_A": 3.333, "c_A": 5.144}, "LDA": {"a_A": 3.29, "c_A": 5.082}, "gap_eV": {"r²SCAN+rVV10": 2.13, "r²SCAN": 2.16, "PBEsol": 1.59, "LDA": 1.69, "HSE06": 3.24}, "lowest_sites_found": [{"what": "cation vacancy", "bonded_sites": ["O", "O", "O", "O"], "nearest_dopant_A": 3.2, "nearest_vacancy_A": 3.3}, {"what": "cation vacancy", "bonded_sites": ["O", "O", "O", "O"], "nearest_dopant_A": 3.2, "nearest_vacancy_A": 3.2}, {"what": "cation vacancy", "bonded_sites": ["O", "O", "O", "O"], "nearest_dopant_A": 3.2, "nearest_vacancy_A": 3.2}]}, "layered hexagonal (held flat)": {"r²SCAN+rVV10": {"a_A": 3.5, "c_A": 4.505, "c_over_a": 1.287, "mean_u": 0.5, "least_and_most_buckling_of_a_column_A": [0.0, 0.0], "volume_per_cation_site_A3": 23.89, "by_element": {"Zn": {"coordination": 4.1, "bond_A": 2.016, "bader_charge_e": 1.28}, "Mg": {"coordination": 4.5, "bond_A": 2.033, "bader_charge_e": 1.74}, "La": {"coordination": 4.9, "bond_A": 2.343, "bader_charge_e": 2.05}, "O": {"coordination": 3.8, "bond_A": 2.045, "bader_charge_e": -1.45}}}, "r²SCAN": {"a_A": 3.511, "c_A": 4.529}, "PBEsol": {"a_A": 3.507, "c_A": 4.523}, "LDA": {"a_A": 3.464, "c_A": 4.459}, "gap_eV": {"r²SCAN+rVV10": 2.06, "r²SCAN": 2.1, "PBEsol": 1.55, "LDA": 1.64, "HSE06": 3.19}, "last_filled_and_first_empty_levels'_shifts_from_the_wurtzite_phase_eV": {"HSE06": [0.07, 0.01]}}, "rock salt": {"search": "PET-MAD relaxed 261 starts, of which 175 kept this phase, and r²SCAN+rVV10 refined 15.", "r²SCAN+rVV10": {"a_A": 4.407, "volume_per_cation_site_A3": 21.4, "by_element": {"Zn": {"coordination": 4.9, "bond_A": 2.085, "bader_charge_e": 1.29}, "Mg": {"coordination": 5.6, "bond_A": 2.112, "bader_charge_e": 1.75}, "La": {"coordination": 5.4, "bond_A": 2.357, "bader_charge_e": 2.06}, "O": {"coordination": 4.7, "bond_A": 2.114, "bader_charge_e": -1.46}}}, "PBEsol": {"a_A": 4.416}, "LDA": {"a_A": 4.364}, "gap_eV": {"r²SCAN+rVV10": 2.61, "PBEsol": 1.97, "LDA": 2.12, "HSE06": 3.73}, "last_filled_and_first_empty_levels'_shifts_from_the_wurtzite_phase_eV": {"HSE06": [-0.03, 0.46]}, "lowest_sites_found": [{"what": "cation vacancy", "bonded_sites": ["O", "O", "O", "O", "O", "O"], "nearest_dopant_A": 3.1, "nearest_vacancy_A": 3.1}, {"what": "cation vacancy", "bonded_sites": ["O", "O", "O", "O", "O", "O"], "nearest_dopant_A": 3.1, "nearest_vacancy_A": 3.1}, {"what": "cation vacancy", "bonded_sites": ["O", "O", "O", "O", "O", "O"], "nearest_dopant_A": 3.1, "nearest_vacancy_A": 3.1}]}, "zinc blende": {"search": "PET-MAD relaxed 320 starts, of which 127 kept this phase, and r²SCAN+rVV10 refined 4.", "r²SCAN+rVV10": {"a_A": 4.616, "volume_per_cation_site_A3": 24.59, "by_element": {"Zn": {"coordination": 4.0, "bond_A": 1.978, "bader_charge_e": 1.25}, "Mg": {"coordination": 4.0, "bond_A": 1.962, "bader_charge_e": 1.73}, "La": {"coordination": 4.7, "bond_A": 2.37, "bader_charge_e": 2.09}, "O": {"coordination": 3.4, "bond_A": 1.983, "bader_charge_e": -1.44}}}, "r²SCAN": {"a_A": 4.633}, "PBEsol": {"a_A": 4.625}, "LDA": {"a_A": 4.568}, "gap_eV": {"r²SCAN+rVV10": 2.39, "r²SCAN": 2.4, "PBEsol": 1.84, "LDA": 1.96, "HSE06": 3.53}, "last_filled_and_first_empty_levels'_shifts_from_the_wurtzite_phase_eV": {"HSE06": [-0.32, -0.03]}, "lowest_sites_found": [{"what": "cation vacancy", "bonded_sites": ["O", "O", "O", "O"], "nearest_dopant_A": 3.3, "nearest_vacancy_A": 3.3}, {"what": "cation vacancy", "bonded_sites": ["O", "O", "O", "O"], "nearest_dopant_A": 3.3, "nearest_vacancy_A": 3.3}, {"what": "cation vacancy", "bonded_sites": ["O", "O", "O", "O"], "nearest_dopant_A": 3.3, "nearest_vacancy_A": 3.3}]}}, "r²SCAN+rVV10_structure_of_the_wurtzite_phase": {"cell_A": [[9.973, 0.0, 0.0], [0.0, 11.515, 0.0], [0.0, 0.0, 10.271]], "fractional_positions": {"Zn": "0.0020 0.9948 0.0093; 0.1647 0.2378 0.0264; 0.9738 0.1472 0.2385; 0.9774 0.9737 0.5066; 0.9999 0.1588 0.7633; 0.1639 0.9182 0.2606; 0.0238 0.6802 0.7897; 0.1672 0.9216 0.7600; 0.3354 0.1624 0.2564; 0.5223 0.4198 0.2667; 0.4837 0.2349 0.4960; 0.3563 0.5211 0.0439; 0.4953 0.7698 0.0000; 0.4949 0.9238 0.2529; 0.4724 0.7532 0.4905; 0.5040 0.9185 0.7509; 0.8348 0.2504 0.9918; 0.6550 0.1670 0.2475; 0.6525 0.9930 0.5052; 0.8091 0.2204 0.4957; 0.6616 0.1758 0.7509; 0.8150 0.9152 0.2627; 0.8341 0.9307 0.7694", "Mg": "0.1731 0.4163 0.2249; 0.0180 0.4959 0.9887; 0.1770 0.7539 0.0062; 0.1441 0.7448 0.5347; 0.3282 0.0055 0.0032; 0.4898 0.2540 0.0045; 0.3188 0.9857 0.5050; 0.3382 0.1556 0.7471; 0.5476 0.4368 0.6256; 0.3376 0.6852 0.2630; 0.3357 0.5131 0.4670; 0.3597 0.6786 0.7458; 0.6613 0.0123 0.0031; 0.8339 0.3996 0.2580; 0.8358 0.7658 0.9907; 0.6492 0.6675 0.2204", "La": "0.1265 0.2561 0.4737; 0.2698 0.4065 0.7985; 0.9925 0.6566 0.2801; 0.9076 0.4357 0.6590; 0.6734 0.5052 0.9365; 0.7501 0.7142 0.5795", "O": "0.9921 0.9834 0.2004; 0.1542 0.2366 0.2217; 0.9564 0.1258 0.4282; 0.1723 0.4347 0.4199; 0.0018 0.9980 0.6991; 0.1662 0.2414 0.7038; 0.0050 0.1624 0.9558; 0.1917 0.4108 0.0209; 0.9909 0.4796 0.1855; 0.1777 0.7578 0.1965; 0.9713 0.6608 0.5109; 0.1507 0.9047 0.4548; 0.0789 0.5170 0.7840; 0.1845 0.7570 0.7193; 0.0067 0.6703 0.9887; 0.1681 0.9191 0.9522; 0.3246 0.0030 0.1953; 0.4899 0.2532 0.1964; 0.3255 0.1479 0.4489; 0.4881 0.3984 0.4504; 0.3334 0.9965 0.6957; 0.4928 0.2619 0.6926; 0.3279 0.1706 0.9415; 0.4670 0.4137 0.9435; 0.3498 0.5159 0.2292; 0.4861 0.7661 0.1905; 0.3017 0.6805 0.4486; 0.4861 0.9194 0.4441; 0.3831 0.5252 0.6619; 0.5145 0.7645 0.6798; 0.3410 0.6655 0.9425; 0.4953 0.9325 0.9436; 0.6582 0.0040 0.1950; 0.8214 0.2405 0.1847; 0.6436 0.1535 0.4402; 0.8764 0.3706 0.4438; 0.6682 0.0069 0.7003; 0.8379 0.2335 0.6887; 0.6575 0.1786 0.9443; 0.8687 0.4020 0.9171; 0.6776 0.4904 0.1878; 0.8195 0.7578 0.1973; 0.6131 0.6597 0.4129; 0.8084 0.8992 0.4576; 0.7043 0.5141 0.6946; 0.8551 0.7608 0.7798; 0.6615 0.6873 0.9982; 0.8280 0.9375 0.9599"}}, "notes_on_the_results": {"doubts": ["In r²SCAN, the rock salt phase distorted past our own limit of 0.40 Å rms. It ended 0.41 Å rms from that lattice's sites."]}, "run_times": ["one phase's search with PET-MAD, and its r²SCAN+rVV10 relaxations in our DFT code, 6 runs (93 atoms): 863 to 4,202 s each on 8 vCPUs (AMD EPYC 9755, Intel Xeon).", "one route's r²SCAN+rVV10 relaxations and elastic bands in our DFT code, with starts and steps from PET-MAD (93 atoms): 678 s on 8 vCPUs (AMD EPYC 9755).", "r²SCAN+rVV10 single points in our DFT code, with a search for lower electronic states and Bader charges (93 atoms): 394 s on 8 vCPUs (AMD EPYC 9755).", "the phases, bands and saddle relaxed again in r²SCAN, in our DFT code, with steps from PET-MAD (93 atoms): 208 s on 8 vCPUs (AMD EPYC 9755).", "r²SCAN single points in our DFT code, with a search for lower electronic states (93 atoms): 108 s on 8 vCPUs (AMD EPYC 9755).", "the phases, bands and saddle relaxed again in PBEsol, in our DFT code, with steps from PET-MAD (93 atoms): 190 s on 8 vCPUs (AMD EPYC 9755).", "PBEsol single points in our DFT code, with a search for lower electronic states (93 atoms): 71 s on 8 vCPUs (AMD EPYC 9755).", "the phases, bands and saddle relaxed again in LDA, in our DFT code, with steps from PET-MAD (93 atoms): 221 s on 8 vCPUs (AMD EPYC 9755).", "LDA single points in our DFT code, with a search for lower electronic states (93 atoms): 72 s on 8 vCPUs (AMD EPYC 9755).", "HSE06 single points in our DFT code, with a search for lower electronic states (93 atoms): 30 s on one H100."]}